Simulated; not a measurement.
{"formula": "MgZn4S5", "space_group": "P3m1", "property": "Raman spectrum", "method": {"name": "harmonic modes at Γ, from force constants, Born charges and Raman tensors by perturbation theory in r²SCAN, with Placzek's formula for a powder's areas at 532 nm and 300 K, off resonance", "program": "The DFT code, with our own scripts for the modes, their symmetries and their areas", "known_error": "In our tests on 40 insulators, half of 110 measured Raman lines were met within 1.4%, and nine in ten within 7%; the line of largest area was the one that is measured strongest in 8 of 10 crystals (whose spectra we took from memory), and no efficiency was set against a measured one."}, "notes": ["Strongest means of largest area. Widths aren't calculated, and a narrow line may stand taller.", "Only a few kinds of bond are examined in naming a mode's motion, so it may also stretch others.", "Polar modes are given at their transverse frequencies, with only the Raman area that is scattered within about 15 cm⁻¹ of those. Their longitudinal and oblique waves scatter at other frequencies, and are left out of the lines, the total and the shares.", "Stability away from Γ wasn't calculated.", "The remaining notes are on the crystal's structure and ground state.", "The gap in r²SCAN is typically 20 to 30% too narrow, by our tests."], "caution": "Some of these results are doubtful; see the notes after them.", "structure": {"cell": {"a": 3.844, "c": 31.549}, "sites": [["Mg", "1a", 0, 0, 0], ["Mg", "1a", 0, 0, 0.2048], ["Zn", "1a", 0, 0, 0.4055], ["Zn", "1a", 0, 0, 0.6023], ["Zn", "1a", 0, 0, 0.7991], ["Zn", "1b", "1/3", "2/3", 0.1022], ["Zn", "1b", "1/3", "2/3", 0.3071], ["Zn", "1b", "1/3", "2/3", 0.5039], ["Zn", "1b", "1/3", "2/3", 0.7007], ["Zn", "1b", "1/3", "2/3", 0.8974], ["S", "1a", 0, 0, 0.1269], ["S", "1a", 0, 0, 0.3313], ["S", "1a", 0, 0, 0.5281], ["S", "1a", 0, 0, 0.725], ["S", "1a", 0, 0, 0.9221], ["S", "1b", "1/3", "2/3", 0.0283], ["S", "1b", "1/3", "2/3", 0.2331], ["S", "1b", "1/3", "2/3", 0.4297], ["S", "1b", "1/3", "2/3", 0.6266], ["S", "1b", "1/3", "2/3", 0.8233]], "relaxed_in": "r²SCAN", "starting_structure": "a calculated one from the Alexandria database"}, "values": {"lines_allowed_by_symmetry": 38, "strongest_line_cm-1": 76, "strongest_line_percent_of_area": 29, "strongest_line_efficiency_1e-9_per_cm_per_sr": 20, "total_efficiency_1e-9_per_cm_per_sr": 71, "lines": [{"frequency_cm-1": 26, "symmetry": "E", "area_percent_of_strongest": null, "kinetic_energy_and_motion": "Zn 63%, S 34%"}, {"frequency_cm-1": 28, "symmetry": "E", "area_percent_of_strongest": null, "kinetic_energy_and_motion": "Zn 55%, S 37%"}, {"frequency_cm-1": 45, "symmetry": "E", "area_percent_of_strongest": null, "kinetic_energy_and_motion": "Zn 67%, S 31%"}, {"frequency_cm-1": 52, "symmetry": "E", "area_percent_of_strongest": 20, "kinetic_energy_and_motion": "Zn 61%, S 33%"}, {"frequency_cm-1": 63, "symmetry": "A1", "area_percent_of_strongest": 10, "kinetic_energy_and_motion": "Zn 64%, S 33%"}, {"frequency_cm-1": 63, "symmetry": "E", "area_percent_of_strongest": 2, "kinetic_energy_and_motion": "Zn 69%, S 29%"}, {"frequency_cm-1": 66, "symmetry": "A1", "area_percent_of_strongest": "<1", "kinetic_energy_and_motion": "Zn 56%, S 36%"}, {"frequency_cm-1": 67, "symmetry": "E", "area_percent_of_strongest": "<1", "kinetic_energy_and_motion": "Zn 62%, S 31%"}, {"frequency_cm-1": 71, "symmetry": "E", "area_percent_of_strongest": 18, "kinetic_energy_and_motion": "Zn 74%, S 25%"}, {"frequency_cm-1": 73, "symmetry": "E", "area_percent_of_strongest": 6, "kinetic_energy_and_motion": "S 42%, Zn 32%, Mg 26%"}, {"frequency_cm-1": 76, "symmetry": "E", "area_percent_of_strongest": 100, "kinetic_energy_and_motion": "S 43%, Zn 30%, Mg 27%"}, {"frequency_cm-1": 115, "symmetry": "A1", "area_percent_of_strongest": "<1", "kinetic_energy_and_motion": "Zn 73%, S 26%"}, {"frequency_cm-1": 126, "symmetry": "A1", "area_percent_of_strongest": 2, "kinetic_energy_and_motion": "Zn 67%, S 28%"}, {"frequency_cm-1": 159, "symmetry": "A1", "area_percent_of_strongest": "<1", "kinetic_energy_and_motion": "Zn 82%, S 17%"}, {"frequency_cm-1": 174, "symmetry": "A1", "area_percent_of_strongest": "<1", "kinetic_energy_and_motion": "Zn 81%, S 15%"}, {"frequency_cm-1": 188, "symmetry": "A1", "area_percent_of_strongest": "<1", "kinetic_energy_and_motion": "Zn 94%"}, {"frequency_cm-1": 215, "symmetry": "A1", "area_percent_of_strongest": 1, "kinetic_energy_and_motion": "S 38%, Zn 31%, Mg 31%"}, {"frequency_cm-1": 230, "symmetry": "A1", "area_percent_of_strongest": 22, "kinetic_energy_and_motion": "Zn 48%, S 32%, Mg 19%"}, {"frequency_cm-1": 260, "symmetry": "E", "area_percent_of_strongest": 1, "kinetic_energy_and_motion": "S 70%, Zn 30%; stretches Zn–S"}, {"frequency_cm-1": 261, "symmetry": "E", "area_percent_of_strongest": 23, "kinetic_energy_and_motion": "S 70%, Zn 29%; stretches Zn–S"}, {"frequency_cm-1": 267, "symmetry": "E", "area_percent_of_strongest": 22, "kinetic_energy_and_motion": "S 68%, Zn 32%; stretches Zn–S"}, {"frequency_cm-1": 268, "symmetry": "E", "area_percent_of_strongest": "<1", "kinetic_energy_and_motion": "S 69%, Zn 31%; stretches Zn–S"}, {"frequency_cm-1": 269, "symmetry": "E", "area_percent_of_strongest": 3, "kinetic_energy_and_motion": "S 71%, Zn 29%; stretches Zn–S"}, {"frequency_cm-1": 271, "symmetry": "E", "area_percent_of_strongest": 4, "kinetic_energy_and_motion": "S 73%, Zn 27%; stretches Zn–S"}, {"frequency_cm-1": 272, "symmetry": "E", "area_percent_of_strongest": 1, "kinetic_energy_and_motion": "S 75%, Zn 25%; stretches Zn–S"}, {"frequency_cm-1": 273, "symmetry": "E", "area_percent_of_strongest": 57, "kinetic_energy_and_motion": "S 76%, Zn 24%; stretches Zn–S"}, {"frequency_cm-1": 286, "symmetry": "A1", "area_percent_of_strongest": 4, "kinetic_energy_and_motion": "S 63%, Zn 25%; stretches Zn–S"}, {"frequency_cm-1": 327, "symmetry": "A1", "area_percent_of_strongest": 13, "kinetic_energy_and_motion": "S 89%"}, {"frequency_cm-1": 329, "symmetry": "A1", "area_percent_of_strongest": 1, "kinetic_energy_and_motion": "S 80%, Zn 18%; stretches Zn–S"}, {"frequency_cm-1": 337, "symmetry": "A1", "area_percent_of_strongest": "<1", "kinetic_energy_and_motion": "S 88%; stretches Zn–S"}, {"frequency_cm-1": 337, "symmetry": "A1", "area_percent_of_strongest": "<1", "kinetic_energy_and_motion": "S 89%; stretches Zn–S"}, {"frequency_cm-1": 337, "symmetry": "A1", "area_percent_of_strongest": "<1", "kinetic_energy_and_motion": "S 87%; stretches Zn–S"}, {"frequency_cm-1": 338, "symmetry": "A1", "area_percent_of_strongest": "<1", "kinetic_energy_and_motion": "S 77%, Zn 23%; stretches Zn–S"}, {"frequency_cm-1": 339, "symmetry": "A1", "area_percent_of_strongest": 2, "kinetic_energy_and_motion": "S 73%, Zn 27%; stretches Zn–S"}, {"frequency_cm-1": 374, "symmetry": "E", "area_percent_of_strongest": 4, "kinetic_energy_and_motion": "Mg 56%, S 44%; stretches Mg–S"}, {"frequency_cm-1": 374, "symmetry": "E", "area_percent_of_strongest": 10, "kinetic_energy_and_motion": "Mg 56%, S 44%; stretches Mg–S"}, {"frequency_cm-1": 399, "symmetry": "A1", "area_percent_of_strongest": 16, "kinetic_energy_and_motion": "Mg 51%, S 44%; stretches Mg–S"}, {"frequency_cm-1": 421, "symmetry": "A1", "area_percent_of_strongest": "<1", "kinetic_energy_and_motion": "Mg 55%, S 44%; stretches Mg–S"}], "optical_modes_by_where_symmetry_allows_them": {"Raman and infrared": "19A1 + 19E"}, "mean_electronic_permittivity": 5.03}, "ground_state": {"method": "r²SCAN", "program": "dft", "energy_above_hull_meV_per_atom": 18, "magnetic_order": "none"}, "notes_on_the_results": {"notes": ["Its lines under 50 cm⁻¹ aren't counted among the strongest, in the shares or in the efficiencies. They lie close to the laser's own line, and their areas go nearly as the inverse square of an unsure frequency. As calculated, and in percent of the strongest line above 50 cm⁻¹, those areas are 113 at 26, 1 at 28 and under 1 at 45 cm⁻¹.", "For the three strongest lines above 50 cm⁻¹, the sites with at least 15% of the kinetic energy are: S6 (18%), Zn4 (16%) and S7 (16%) in the E line at 76 cm⁻¹; S9 (20%), S3 (17%) and S4 (16%) in the E line at 273 cm⁻¹; S1 (52%), Zn4 (21%) and S5 (18%) in the E line at 261 cm⁻¹. An element's sites are numbered in the structure's order.", "With a least direct gap of only 2.81 eV in r²SCAN, the Raman strengths are rough, and in our test a gap of 1.2 eV gave ZnO the wrong strongest line. They grow fast as a gap narrows, so any error in the gap shows in them, and a laser of 2.33 eV that is near the real gap, or above it, gives other strengths, by resonance."]}, "run_times": {"this_property": ["r²SCAN DFPT Γ-point phonons, permittivity and Born charges with their ground state (20 atoms, 49 k-points, further k-points of its own for the field's response): 2.1 min on 16 vCPUs (AMD EPYC).", "r²SCAN DFPT Raman tensors and χ⁽²⁾ with their ground state (20 atoms, 36 k-points, 242-point k-mesh for the density and further k-points of its own for the field's response): 4.2 min on 16 vCPUs (AMD EPYC).", "Together these used 1.7 vCPU-hours."]}}